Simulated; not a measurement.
{"formula": "Pa2ZnSi3", "space_group": "P-6m2", "property": "orbital make-up of the electronic states", "method": {"name": "r²SCAN, with Löwdin's projections of the states", "program": "our DFT code", "known_error": "In our tests on 61 crystals, our DFT code and VASP agreed within 0.05 eV on a centre and 1 point on a share nine times in ten, but another choice of orbitals often changes a share by 10 to 60% of itself, and typically moves a centre by 0.1 eV, or by 0.3 for an early metal's d and 0.7 for a metal's p."}, "notes": ["Our DFT code projects the states on free atoms' orbitals, made orthogonal by Löwdin's method, and our own script averages over energy, so counts and shares are approximate.", "A shell's centre is the mean energy of the middle 80% of its filled states, over all its element's atoms, and its marks are the means around their 10% and 90% points. Its count includes its share of the bonds, so a formally empty shell has one too.", "In our tests against measurement (in arXiv:1505.05245 and arXiv:2007.11150), r²SCAN put the d states of Zn and Cd 1.6 to 3.2 eV too high.", "Energies are from the Fermi level, and states are counted down to −12 eV, or −17 for Pa 6d, Zn 3d and Si 3p. A shell may have gaps between its marks, so its centre is a mean and needn't be a level. Weight in a distant band can pull a mark far out, and the centre too.", "In reality the 5f states of Pa are much changed by spin–orbit coupling and by correlation, which are left out, so their figures are only a rough guide.", "Densities of states are of both spins, and are converged to about 5%, except beside narrow peaks and in dips. Those at the Fermi level are averaged over about 0.1 eV, so beside a steep edge they take in its tail.", "The rest of the states lies in shells that aren't named, such as most elements' outer s, or in no orbital, as between the atoms. Most metals' empty p shells aren't projected on, so their neighbours' counts and shares take in part of that weight.", "The d shell of Pa is wide enough to take in part of the neighbours' states, so its weight in the filled states and at the Fermi level can be too high.", "The remaining notes are on the crystal's structure and ground state.", "Few compounds of Pa have been made, so a missing competing phase is likelier than usual.", "DFT can miss strong correlation in the 5f bands of protactinium, so the real states at the Fermi level may be quite different."], "caution": "The crystal's structure or ground state is in some doubt; see the notes after the results.", "structure": {"cell": {"a": 4.056, "c": 7.959}, "sites": [["Pa", "2g", 0, 0, 0.264], ["Zn", "1c", "1/3", "2/3", 0], ["Si", "1d", "1/3", "2/3", 0.5], ["Si", "1e", "2/3", "1/3", 0], ["Si", "1f", "2/3", "1/3", 0.5]], "relaxed_in": "r²SCAN", "starting_structure": "a guess, made by putting other elements into another crystal's structure, and relaxing or resizing it with learned potentials"}, "values": {"filled_shells": {"Pa 6d": {"electrons_per_atom": 3.4, "centre_eV": -3.13, "lower_mark_eV": -8.6, "upper_mark_eV": -0.7}, "Pa 5f": {"electrons_per_atom": 1.7, "centre_eV": -0.95, "lower_mark_eV": -4.0, "upper_mark_eV": -0.1}, "Zn 3d": {"electrons_per_atom": 9.9, "centre_eV": -8.02, "lower_mark_eV": -8.5, "upper_mark_eV": -7.5}, "Si 3p": {"electrons_per_atom": 2.7, "centre_eV": -3.69, "lower_mark_eV": -7.6, "upper_mark_eV": -1.4}}, "states_at_the_fermi_level_per_eV_per_atom": 1.0, "mean_states_per_eV_per_atom_in_ranges_from_the_fermi_level": {"−1.5 to 0 eV": 0.55, "−0.3 to 0 eV": 0.86, "0 to 0.3 eV": 1.2, "0 to 1.5 eV": 2.54}, "shares_at_the_fermi_level_percent": {"Pa 5f": 68, "Pa 6d": 16, "Si 3p": 9, "the rest": 7}, "states_at_the_fermi_level_per_eV_per_atom_of_its_element": {"Pa 6d": 0.48, "Pa 5f": 2.05, "Zn 3d": 0.027, "Si 3p": 0.17}}, "ground_state": {"method": "r²SCAN", "program": "our DFT code", "energy_above_hull_meV_per_atom": 0, "magnetic_order": "antiferromagnetic", "kind_of_order_is_decided_in_this_method": false}, "notes_on_the_results": {"notes": ["Within 1.5 eV of the Fermi level the density of states, per eV and atom and averaged over about 0.1 eV, is highest (3.96) at +1.00 eV. It stays above half of that from +0.38 to +1.38 eV. Within 1.5 eV of the Fermi level it is lowest (0.26) at −1.15 eV.", "The remaining notes are on the crystal's structure and ground state.", "The magnetic order is undecided, since the lowest states are too close to rank with confidence. DFT often gives a metal weak moments that the real one lacks, so this one's may not be real."]}, "run_times": {"this_property": ["Our DFT code, r²SCAN single point with density of states (12 atoms, 300 k-points, 1,805-point k-mesh for the density of states, spin-polarised): 57 s on 16 vCPUs (Intel Xeon)."]}}